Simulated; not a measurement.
{"formula": "K6Na2MnW6O24·12H2O", "space_group": "R-3m", "property": "magnetic ground state among collinear orders", "method": {"name": "r²SCAN+U (U = 1.7 eV on Mn and 3 eV on W)", "program": "dft", "known_error": "On oxides and halides with a U in our tests, it told rightly whether a magnet has a net moment or is an antiferromagnet in 158 of 184, missed measured ordered moments by 0.3 μB on average, and gave an order to 10 of 11 that really have none. Its competing phases and elements may have used any of our builds. Put on one zero, their energies agreed within 0.13 meV per atom in nine of ten, but about one magnetic run in fifty ended in another state."}, "notes": ["The moments are spins alone, and a site's is that within a sphere whose radius is about 0.4 of its atom's shortest bond.", "The values with spin–orbit coupling rest on a further run, with no atom moved and the spins started along c. All the others leave it out.", "In our tests on oxides, the gap in r²SCAN with a U missed measured ones by 0.5 eV on average, and was about as often too wide as too narrow."], "caution": "Some of these results are doubtful; see the notes after them.", "values": {"magnetic_order": "ferromagnetic", "kind_of_order_is_decided_in_this_method": false, "net_moment_μB_per_formula_unit": 3.0, "magnetisation_T": 0.039, "site_moments_μB": {"Mn": 2.74}, "with_spin_orbit": {"sizes_of_spin_moments_μB": {"Mn": 2.74}, "net_spin_moment_μB_per_formula_unit": 3.0}, "without_it_on_the_same_k_points": {"sizes_of_spin_moments_μB": {"Mn": 2.74}, "net_spin_moment_μB_per_formula_unit": 3.0}}, "structure": {"cell": {"a": 13.043, "c": 18.267}, "sites": [["K", "18h", 0.1443, 0.8557, 0.1882], ["Na", "6c", 0, 0, 0.2661], ["Mn", "3a", 0, 0, 0], ["W", "18f", 0.2449, 0, 0], ["O", "18h", 0.0746, 0.9254, 0.0517], ["O", "18h", 0.0904, 0.9096, 0.33], ["O", "18h", 0.0884, 0.9116, 0.804], ["O", "18h", 0.1447, 0.8553, 0.945], ["O", "36i", 0.0226, 0.3895, 0.2656], ["H", "18h", 0.0985, 0.9015, 0.8556], ["H", "18h", 0.1261, 0.8739, 0.7774], ["H", "36i", 0.0442, 0.2077, 0.3575]], "relaxed_in": "r²SCAN+U (U = 1.7 eV on Mn and 3 eV on W)", "starting_structure": "a measured one from the Crystallography Open Database"}, "ground_state": {"method": "r²SCAN+U", "program": "dft", "energy_above_hull_meV_per_atom": 0}, "notes_on_the_results": {"notes": ["The magnetic order is undecided, since the lowest states are too close to rank with confidence. One of them has opposed spins and no net moment, and the values are for another. The spins lie 9.7 Å or more apart and hardly couple, so they would be paramagnetic at all but the lowest temperatures.", "This is the lowest state found from five collinear starts. With the full k-points, and relaxed only where that promised a gain, the best other state, in which the share of Mn–Mn pairs that are opposed is all at 9.68 Å, lies within 0.1 meV per Mn of it."]}}